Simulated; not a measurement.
{"formula": "Cs3TiF7", "space_group": "P4/mbm", "property": "orbital make-up of the electronic states", "method": {"name": "r²SCAN, with Löwdin's projections of the states", "program": "our DFT code", "known_error": "In our tests on 61 crystals, our DFT code and VASP agreed within 0.05 eV on a centre and 1 point on a share nine times in ten, but another choice of orbitals often changes a share by 10 to 60% of itself, and typically moves a centre by 0.1 eV, or by 0.3 for an early metal's d and 0.7 for a metal's p."}, "notes": ["Our DFT code projects the states on free atoms' orbitals, made orthogonal by Löwdin's method, and our own script averages over energy, so counts and shares are approximate.", "A shell's centre is the mean energy of the middle 80% of its filled states, over all its element's atoms, and its marks are the means around their 10% and 90% points. Its count includes its share of the bonds, so a formally empty shell has one too.", "What a shell has below the lowest energy that is counted, as in the 2s bands of N, O and F, is left out, so its count can be short.", "Energies are from the valence-band top, and states are counted down to −12 eV, or −17 for Cs 5p. A shell may have gaps between its marks, so its centre is a mean and needn't be a level. Weight in a distant band can pull a mark far out, and the centre too.", "The shares of the highest filled and the lowest empty state are means over any states that are degenerate with them. Those within 0.3 eV can differ, since a flatter band nearby can outweigh that state.", "The rest of the states lies in shells that aren't named, such as most elements' outer s, or in no orbital, as between the atoms. Most metals' empty p shells aren't projected on, so their neighbours' counts and shares take in part of that weight.", "The empty d shell of Cs isn't projected on, so the other atoms' shares take in part of that weight.", "These states are calculated without spin–orbit coupling, which would split Cs 5p.", "The remaining notes are on the crystal's structure and ground state.", "The gap of a halide in r²SCAN is typically 25 to 35% too narrow, by our tests."], "values": {"filled_shells": {"Cs 5p": {"electrons_per_atom": 5.9, "centre_eV": -5.71, "lower_mark_eV": -6.1, "upper_mark_eV": -4.4}, "Ti 3d": {"electrons_per_atom": 1.8, "centre_eV": -4.2, "lower_mark_eV": -5.2, "upper_mark_eV": -3.7}, "F 2p": {"electrons_per_atom": 5.6, "centre_eV": -2.8, "lower_mark_eV": -4.5, "upper_mark_eV": -0.6}}, "shares_within_0.3_eV_of_the_valence_band_top_percent": {"F 2p": 95, "the rest": 5}, "shares_within_0.3_eV_of_the_conduction_band_bottom_percent": {"Ti 3d": 81, "F 2p": 16, "the rest": 3}, "shares_of_the_highest_filled_state_percent": {"F 2p": 95, "the rest": 5}, "shares_of_the_lowest_empty_state_percent": {"Ti 3d": 81, "F 2p": 15, "the rest": 5}}, "structure": {"cell": {"a": 8.41, "c": 6.311}, "sites": [["Cs", "2a", 0, 0, 0], ["Cs", "4h", 0.191, 0.691, 0.5], ["Ti", "2d", 0, 0.5, 0], ["F", "2b", 0, 0, 0.5], ["F", "4g", 0.1573, 0.6573, 0], ["F", "8k", 0.3898, 0.8898, 0.2123]], "relaxed_in": "r²SCAN", "starting_structure": "a measured one from the Crystallography Open Database"}, "ground_state": {"method": "r²SCAN", "program": "our DFT code", "energy_above_hull_meV_per_atom": 0, "magnetic_order": "none"}, "notes_on_the_results": {"notes": ["The highest energy at which Cs 5p holds most of the states is −5.17 eV, and the next band begins 0.50 eV above that."]}, "run_times": {"this_property": ["Our DFT code, r²SCAN single point with density of states (22 atoms, 36 k-points, 441-point k-mesh for the density of states): 22 s on 16 vCPUs (AMD EPYC)."]}}